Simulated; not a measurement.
{"formula": "CsCoF3", "space_group": "C2/m", "property": "infrared spectrum", "method": {"name": "r²SCAN+U (U = 2.3 eV on Co), from the harmonic vibrations at Γ and the Born charges, with those charges from Berry phases, and with the electronic permittivity in HSE06", "program": "dft", "known_error": "In our tests of r²SCAN on 200 measured infrared and Raman lines of 41 crystals, half of the frequencies were within 1.6% and nine in ten within 7%, soft ones worst, but no intensity was compared with a measurement; none of those tests was on a magnet."}, "notes": ["In our tests HSE06's electronic permittivity was 5% below the measured one in MnO, and 7 to 25% below PBEsol+U's in four oxides.", "By symmetry, the optical modes are 9Ag + 6Bg, seen in Raman spectra alone; and 11Au + 16Bu, seen in infrared spectra alone.", "Only a few kinds of bond are examined in naming a mode's motion, so it may also stretch others.", "The lines are at their harmonic, transverse frequencies. Stability away from Γ wasn't calculated. Intensities are areas, averaged over directions and for a mole of the formula as it's written. A relative one has the largest as 100, and is null where symmetry forbids the line. Brackets give the direction of the field that is absorbed. Only the main shares of the kinetic energy are given.", "The remaining notes are on the crystal's structure and ground state.", "In our tests on five chlorides and bromides, the gap in r²SCAN with a U was up to 1.5 eV too narrow. We have tested no fluoride, whose gap may be several eV too narrow.", "r²SCAN+U can choose the wrong magnetic order, or give one to a crystal that really has none.", "With a U, an order of the d orbitals can distort a crystal far more than it really does."], "caution": "Some of these results are doubtful; see the notes after them.", "structure": {"cell": {"a": 10.745, "b": 6.199, "c": 8.303, "beta": 115.33}, "sites": [["Cs", "2a", 0, 0, 0], ["Cs", "4i", 0.2129, 0, 0.64], ["Co", "2d", 0, 0.5, 0.5], ["Co", "4i", 0.3774, 0, 0.1335], ["F", "2b", 0, 0.5, 0], ["F", "4e", 0.25, 0.25, 0], ["F", "4i", 0.2964, 0, 0.3203], ["F", "8j", 0.0114, 0.2841, 0.3215]], "relaxed_in": "r²SCAN+U (U = 2.3 eV on Co)", "starting_structure": "a measured one from the Crystallography Open Database"}, "values": {"infrared_active_lines": 27, "strongest_line_cm-1": 312, "its_intensity_km_per_mol": 201, "total_intensity_km_per_mol": 963, "highest_polar_longitudinal_frequency_cm-1": 474, "lines": [{"frequency_cm-1": 64, "symmetry": "Bu (⊥ b)", "relative_intensity": 1, "raman_active": false, "kinetic_energy": "Cs 90%"}, {"frequency_cm-1": 65, "symmetry": "Bu (⊥ b)", "relative_intensity": 0, "raman_active": false, "kinetic_energy": "Cs 79%"}, {"frequency_cm-1": 66, "symmetry": "Au (∥ b)", "relative_intensity": 0, "raman_active": false, "kinetic_energy": "Cs 81%"}, {"frequency_cm-1": 67, "symmetry": "Ag", "relative_intensity": null, "raman_active": true, "kinetic_energy": "Cs 99%"}, {"frequency_cm-1": 73, "symmetry": "Bg", "relative_intensity": null, "raman_active": true, "kinetic_energy": "Cs 98%"}, {"frequency_cm-1": 74, "symmetry": "Ag", "relative_intensity": null, "raman_active": true, "kinetic_energy": "Cs 98%"}, {"frequency_cm-1": 78, "symmetry": "Bu (⊥ b)", "relative_intensity": 10, "raman_active": false, "kinetic_energy": "Cs 56%, Co 23%, F 21%"}, {"frequency_cm-1": 102, "symmetry": "Bu (⊥ b)", "relative_intensity": 13, "raman_active": false, "kinetic_energy": "Cs 48%, F 26%, Co 26%"}, {"frequency_cm-1": 102, "symmetry": "Au (∥ b)", "relative_intensity": 14, "raman_active": false, "kinetic_energy": "Cs 47%, Co 28%, F 25%"}, {"frequency_cm-1": 106, "symmetry": "Bu (⊥ b)", "relative_intensity": 1, "raman_active": false, "kinetic_energy": "F 53%, Co 29%, Cs 18%"}, {"frequency_cm-1": 106, "symmetry": "Au (∥ b)", "relative_intensity": 0, "raman_active": false, "kinetic_energy": "F 56%, Co 27%, Cs 17%"}, {"frequency_cm-1": 127, "symmetry": "Au (∥ b)", "relative_intensity": 0, "raman_active": false, "kinetic_energy": "F 100%"}, {"frequency_cm-1": 137, "symmetry": "Bg", "relative_intensity": null, "raman_active": true, "kinetic_energy": "F 100%"}, {"frequency_cm-1": 156, "symmetry": "Bu (⊥ b)", "relative_intensity": 0, "raman_active": false, "kinetic_energy": "F 63%, Co 36%"}, {"frequency_cm-1": 156, "symmetry": "Bg", "relative_intensity": null, "raman_active": true, "kinetic_energy": "F 67%, Co 30%"}, {"frequency_cm-1": 158, "symmetry": "Ag", "relative_intensity": null, "raman_active": true, "kinetic_energy": "F 66%, Co 31%"}, {"frequency_cm-1": 161, "symmetry": "Au (∥ b)", "relative_intensity": 0, "raman_active": false, "kinetic_energy": "F 66%, Co 34%"}, {"frequency_cm-1": 188, "symmetry": "Au (∥ b)", "relative_intensity": 0, "raman_active": false, "kinetic_energy": "F 100%"}, {"frequency_cm-1": 196, "symmetry": "Bu (⊥ b)", "relative_intensity": 12, "raman_active": false, "kinetic_energy": "F 84%, Co 16%"}, {"frequency_cm-1": 202, "symmetry": "Bu (⊥ b)", "relative_intensity": 2, "raman_active": false, "kinetic_energy": "F 87%"}, {"frequency_cm-1": 205, "symmetry": "Au (∥ b)", "relative_intensity": 4, "raman_active": false, "kinetic_energy": "F 84%, Co 15%"}, {"frequency_cm-1": 206, "symmetry": "Ag", "relative_intensity": null, "raman_active": true, "kinetic_energy": "Co 77%, F 23%"}, {"frequency_cm-1": 216, "symmetry": "Bg", "relative_intensity": null, "raman_active": true, "kinetic_energy": "F 99%", "motion": "stretches Co–F"}, {"frequency_cm-1": 231, "symmetry": "Bu (⊥ b)", "relative_intensity": 30, "raman_active": false, "kinetic_energy": "F 88%"}, {"frequency_cm-1": 233, "symmetry": "Bu (⊥ b)", "relative_intensity": 45, "raman_active": false, "kinetic_energy": "Co 64%, F 35%"}, {"frequency_cm-1": 235, "symmetry": "Ag", "relative_intensity": null, "raman_active": true, "kinetic_energy": "F 100%", "motion": "stretches Co–F"}, {"frequency_cm-1": 238, "symmetry": "Au (∥ b)", "relative_intensity": 26, "raman_active": false, "kinetic_energy": "F 90%"}, {"frequency_cm-1": 246, "symmetry": "Ag", "relative_intensity": null, "raman_active": true, "kinetic_energy": "F 54%, Co 46%"}, {"frequency_cm-1": 247, "symmetry": "Bg", "relative_intensity": null, "raman_active": true, "kinetic_energy": "F 51%, Co 49%"}, {"frequency_cm-1": 252, "symmetry": "Au (∥ b)", "relative_intensity": 10, "raman_active": false, "kinetic_energy": "F 92%"}, {"frequency_cm-1": 253, "symmetry": "Bu (⊥ b)", "relative_intensity": 11, "raman_active": false, "kinetic_energy": "F 91%"}, {"frequency_cm-1": 312, "symmetry": "Bu (⊥ b)", "relative_intensity": 100, "raman_active": false, "kinetic_energy": "F 70%, Co 30%", "motion": "stretches Co–F"}, {"frequency_cm-1": 319, "symmetry": "Ag", "relative_intensity": null, "raman_active": true, "kinetic_energy": "F 78%, Co 22%", "motion": "stretches Co–F"}, {"frequency_cm-1": 320, "symmetry": "Bg", "relative_intensity": null, "raman_active": true, "kinetic_energy": "F 81%, Co 19%", "motion": "stretches Co–F"}, {"frequency_cm-1": 350, "symmetry": "Bu (⊥ b)", "relative_intensity": 2, "raman_active": false, "kinetic_energy": "F 81%, Co 19%", "motion": "stretches Co–F"}, {"frequency_cm-1": 358, "symmetry": "Au (∥ b)", "relative_intensity": 1, "raman_active": false, "kinetic_energy": "F 83%, Co 17%", "motion": "stretches Co–F"}, {"frequency_cm-1": 373, "symmetry": "Bu (⊥ b)", "relative_intensity": 91, "raman_active": false, "kinetic_energy": "F 75%, Co 25%", "motion": "stretches Co–F"}, {"frequency_cm-1": 375, "symmetry": "Ag", "relative_intensity": null, "raman_active": true, "kinetic_energy": "F 78%, Co 22%", "motion": "stretches Co–F"}, {"frequency_cm-1": 378, "symmetry": "Au (∥ b)", "relative_intensity": 92, "raman_active": false, "kinetic_energy": "F 71%, Co 29%", "motion": "stretches Co–F"}, {"frequency_cm-1": 423, "symmetry": "Bu (⊥ b)", "relative_intensity": 8, "raman_active": false, "kinetic_energy": "F 72%, Co 28%", "motion": "stretches Co–F"}, {"frequency_cm-1": 424, "symmetry": "Ag", "relative_intensity": null, "raman_active": true, "kinetic_energy": "F 100%", "motion": "stretches Co–F"}, {"frequency_cm-1": 470, "symmetry": "Bu (⊥ b)", "relative_intensity": 2, "raman_active": false, "kinetic_energy": "F 92%", "motion": "stretches Co–F"}]}, "ground_state": {"method": "r²SCAN+U", "program": "dft", "energy_above_hull_meV_per_atom": 0, "magnetic_order": "antiferromagnetic"}, "notes_on_the_results": {"notes": ["The second strongest line, at 378 cm⁻¹, is 92% as strong as the strongest, so a small error could make them change places.", "The Born charges, as means over directions and each element's atoms, are 1.38 for Cs, 2.17 for Co and −1.18 for F. A line's dipole needn't follow from the mean Born charges, since their principal values run from −1.86 to −0.91 for F.", "The remaining notes are on the crystal's structure and ground state.", "The crystal's structure is within 0.1 Å of space group R-3m.", "The crystal's relaxation began in space group R-3m with 15 atoms in the primitive cell, and didn't keep that symmetry."]}, "run_times": {"this_property": ["r²SCAN+U finite-difference Γ-point phonons with their ground state (30 atoms, 24 k-points, spin-polarised): 1.9 h on 16 vCPUs (AMD EPYC).", "r²SCAN+U single point with Berry-phase polarisation, 28 runs (30 atoms, 4×4×4 k-mesh, spin-polarised): 25 s to 2.1 min each on 16 vCPUs (AMD EPYC), summing to 40 min.", "HSE06 single point (30 atoms, 9 k-points, spin-polarised): 6.6 min on 16 vCPUs (AMD EPYC).", "HSE06 DFPT permittivity and Born charges with their ground state (30 atoms, 9 k-points, further k-points of its own for the field's response, spin-polarised): 5.3 min on 32 vCPUs (AMD EPYC).", "Together these used 46 vCPU-hours."]}}